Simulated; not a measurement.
{"formula": "BaPuBr4", "space_group": "C2/c", "property": "magnetic ground state among collinear orders", "method": {"name": "r²SCAN+rVV10", "program": "dft", "known_error": "On compounds of Ce, Yb and the actinides in our tests, it told rightly whether a magnet has a net moment or is an antiferromagnet in 29 of 41, and gave moments to 30 of 43 that have no magnetic order."}, "notes": ["The moments are spins alone, and a site's is that within a sphere whose radius is about 0.4 of its atom's shortest bond.", "The values with spin–orbit coupling rest on a further run, with no atom moved and the spins started along c. All the others leave it out. A small change in an actinide's spin doesn't show that the coupling matters little.", "A partly filled 5f shell has several states in r²SCAN, and a calculation can end in one that is up to 0.1 eV per atom above the lowest, with another gap and another ranking of the magnetic orders. In our tests, r²SCAN put plutonium's dihalides, Pu₂Cl₅ and Pu₂Br₅ 50 to 150 meV per atom below mixtures of the metal and the trihalide. That is doubtful, since a study of the phase diagram of Pu and PuCl₃ found no lower chloride (Los Alamos report LADC-5728).", "The moments on plutonium are the spins alone, without the orbital moment, which opposes the spin and is usually as large or larger. The real moments on plutonium, and their order, may be quite different, or they may vanish. With five 5f electrons plutonium's real moment is about 1 μB at most, and with six it is zero, so a larger spin here doesn't mean a larger real moment.", "r²SCAN puts the filled 5f levels of plutonium too high and the empty ones too low, so the real gap may be much wider than r²SCAN's, as it was by 1.5 to 2 eV in our tests of three dioxides.", "The ground state's two gaps alone don't show whether spin–orbit coupling has inverted the bands.", "With spin–orbit coupling a gap in r²SCAN+rVV10 is usually too narrow, unless the bands are inverted, so it needn't be nearer the real one than the gap without."], "caution": "Some of these results are doubtful; see the notes after them.", "structure": {"cell": {"a": 9.59, "b": 13.99, "c": 6.867, "beta": 121.48}, "sites": [["Ba", "4e", 0, 0.1364, 0.25], ["Pu", "4e", 0, 0.5005, 0.25], ["Br", "8f", 0.1128, 0.326, 0.5827], ["Br", "8f", 0.2036, 0.0625, 0.782]], "relaxed_in": "r²SCAN+rVV10", "starting_structure": "a calculated one from the Alexandria database"}, "values": {"magnetic_order": "ferromagnetic", "kind_of_order_is_decided_in_this_method": false, "net_moment_μB_per_formula_unit": 6.0, "magnetisation_T": 0.36, "site_moments_μB": {"Pu": 5.47}, "with_spin_orbit": {"sizes_of_spin_moments_μB": {"Pu": 5.31}, "net_spin_moment_μB_per_formula_unit": 5.87}, "without_it_on_the_same_k_points": {"sizes_of_spin_moments_μB": {"Pu": 5.47}, "net_spin_moment_μB_per_formula_unit": 6.0}, "list_of_orders": [{"order": "parallel spins", "energy_meV_per_magnetic_atom": 0}, {"order": "spins opposed in none of the Pu–Pu pairs at 3.43 Å and half at 8.14 Å", "energy_meV_per_magnetic_atom": 0.4}, {"order": "spins opposed in none of the Pu–Pu pairs at 3.43 Å and all at 8.14 Å", "energy_meV_per_magnetic_atom": 0.4}, {"order": "spins opposed in half of the Pu–Pu pairs at 3.43 Å and none at 8.14 Å", "energy_meV_per_magnetic_atom": 220}, {"order": "spins opposed in all of the Pu–Pu pairs at 3.43 Å and half at 8.14 Å", "energy_meV_per_magnetic_atom": 327}]}, "ground_state": {"method": "r²SCAN+rVV10", "program": "dft", "energy_above_hull_meV_per_atom": 0}, "notes_on_the_results": {"notes": ["By their coarse meshes of k-points, the list's energies can be several meV off.", "The magnetic order is undecided, since the lowest states are too close to rank with confidence. One of them has opposed spins and no net moment, and the values are for another.", "This is the lowest state found from nine collinear starts. The list's distances and energies, per Pu, are from rougher runs with fewer k-points, on the structure relaxed from parallel spins. With the full k-points, and relaxed only where that promised a gain, the best other state lies 0.4 meV per Pu higher. The list leaves out further states, from +224 up. In the list, the state at +220 is a metal."]}}